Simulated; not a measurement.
{"formula": "Cs2Mn3Cl8", "space_group": "C2/m", "property": "orbital make-up of the electronic states", "method": {"name": "r²SCAN+U+rVV10 (U = 1.7 eV on Mn), with Löwdin's projections of the states", "program": "our DFT code", "known_error": "In our tests on eleven compounds of Cr to Ni, VASP's U, which acts on other orbitals than our DFT code's, gave the d states 1 to 9 points more of the valence edge, in one made the lowest empty state another band's, and moved the d states' centre up by up to 0.4 eV and the anion's p down by up to 0.6 in the five where those were compared, while another choice of orbitals often changes a share by 10 to 60% of itself."}, "notes": ["Our DFT code projects the states on free atoms' orbitals, made orthogonal by Löwdin's method, and our own script averages over energy, so counts and shares are approximate.", "A shell's centre is the mean energy of the middle 80% of its filled states, over all its element's atoms, and its marks are the means around their 10% and 90% points. Its count includes its share of the bonds, so a formally empty shell has one too.", "Energies are from the valence-band top, and states are counted down to −12 eV, or −17 for Cs 5p and Cl 3p. A shell may have gaps between its marks, so its centre is a mean and needn't be a level. Weight in a distant band can pull a mark far out, and the centre too.", "The U lowers the filled states of the shell that it acts on and raises the empty ones, so these figures depend on its size.", "The shares of the highest filled and the lowest empty state are means over any states that are degenerate with them. Those within 0.3 eV can differ, since a flatter band nearby can outweigh that state.", "The rest of the states lies in shells that aren't named, such as most elements' outer s, or in no orbital, as between the atoms. At the lowest empty state it is so large that the named shells are a poor description. Most metals' empty p shells aren't projected on, so their neighbours' counts and shares take in part of that weight.", "The empty d shell of Cs isn't projected on, so the other atoms' shares take in part of that weight.", "These states are calculated without spin–orbit coupling, which would split Cs 5p.", "The remaining notes are on the crystal's structure and ground state.", "In our tests on five chlorides and bromides, the gap in r²SCAN with a U was up to 1.5 eV too narrow.", "r²SCAN+U+rVV10 can choose the wrong magnetic order, or give one to a crystal that really has none."], "values": {"filled_shells": {"Cs 5p": {"electrons_per_atom": 6.0, "centre_eV": -7.12, "lower_mark_eV": -7.3, "upper_mark_eV": -6.7}, "Mn 3d": {"electrons_per_atom": 5.2, "centre_eV": -2.83, "lower_mark_eV": -4.1, "upper_mark_eV": -0.7}, "Cl 3p": {"electrons_per_atom": 5.7, "centre_eV": -2.36, "lower_mark_eV": -4.0, "upper_mark_eV": -0.9}}, "shares_within_0.3_eV_of_the_valence_band_top_percent": {"Cl 3p": 64, "Mn 3d": 35, "the rest": 2}, "shares_within_0.3_eV_of_the_conduction_band_bottom_percent": {"Mn 3d": 77, "Cl 3p": 2, "the rest": 21}, "shares_of_the_highest_filled_state_percent": {"Cl 3p": 64, "Mn 3d": 34, "the rest": 1}, "shares_of_the_lowest_empty_state_percent": {"Mn 3d": 10, "Cl 3p": 1, "the rest": 89}}, "structure": {"cell": {"a": 16.378, "b": 7.595, "c": 6.577, "beta": 106.64}, "sites": [["Cs", "4i", 0.2617, 0, 0.8284], ["Mn", "2a", 0, 0, 0], ["Mn", "4h", 0, 0.2601, 0.5], ["Cl", "4i", 0.0898, 0, 0.3937], ["Cl", "4i", 0.4009, 0, 0.5446], ["Cl", "8j", 0.0861, 0.2323, 0.8829]], "relaxed_in": "r²SCAN+U+rVV10 (U = 1.7 eV on Mn)", "starting_structure": "a calculated one from the Alexandria database"}, "ground_state": {"method": "r²SCAN+U+rVV10", "program": "our DFT code", "energy_above_hull_meV_per_atom": 65, "magnetic_order": "antiferromagnetic"}, "notes_on_the_results": {"notes": ["The highest energy at which Cs 5p holds most of the states is −6.99 eV, and the next band begins 2.40 eV above that."]}, "run_times": {"this_property": ["Our DFT code, r²SCAN+U+rVV10 single point with density of states (26 atoms, 36 k-points, 252-point k-mesh for the density of states, spin-polarised): 7.9 min on 16 vCPUs (Intel Xeon)."]}}